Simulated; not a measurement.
{"formula": "Zr2Fe3Si", "space_group": "P6_3/mmc", "property": "phonon spectrum", "method": {"name": "harmonic phonons by finite displacements in r²SCAN", "program": "The DFT code for the forces and phonopy 4.13 for the interpolation, with our own scripts for the force constants and sums", "known_error": "In our tests on crystals that r²SCAN makes magnetic metals, the highest optical frequency at Γ, without any longitudinal shift, was typically 4% from the measured one and at worst 19% (12 crystals), but it gave a stable ferromagnet (hcp Co) a large imaginary mode in two programs."}, "notes": ["The force constants are from frozen waves at 8 distinct wavevectors, on a superlattice that is at least 16 Å across.", "The electrons are smeared by 0.15 eV, which weakens any anomaly that comes from the Fermi surface.", "The sums over the modes are given whether or not the crystal survives to each temperature, and leave out anharmonicity, thermal expansion, the electrons' part and the spins' part.", "The forces are those of its calculated ferrimagnetic order at 0 K.", "The k-points can move a metal's low modes far: in our tests a denser mesh raised one by half in one metal, and made a large imaginary one real in another.", "An instability that the Fermi surface causes between the calculated wavevectors could be missed, as could a weak one to a uniform strain.", "The Debye temperature is that of a Debye spectrum with the same mean frequency, and can lie far from the usual one, which rests on the sound waves.", "The dispersion's lines are in the reciprocal axes of the conventional cell, and run from Γ up to the wave that doubles the primitive cell. A point with * is interpolated, which is least sure for the lowest branches, and can make a real mode imaginary.", "The remaining notes are on the crystal's structure and ground state.", "r²SCAN can give a metal moments that are too large, or that the real one lacks, and can choose the wrong order."], "values": {"has_imaginary_modes": false, "highest_frequency_cm-1": 365, "optical_frequencies_at_gamma_cm-1": [104, 104, 130, 130, 158, 165, 165, 192, 195, 202, 203, 203, 205, 206, 206, 206, 224, 228, 228, 239, 239, 255, 255, 259, 259, 269, 301, 301, 303, 311, 311, 360, 365], "frequencies_at_zone_boundary_cm-1": {"A": [64, 64, 64, 64, 119, 119, 151, 151, 151, 151, 177, 177, 203, 203, 203, 203, 205, 205, 215, 215, 234, 234, 234, 234, 259, 259, 259, 259, 290, 290, 303, 303, 303, 303, 364, 364], "M": [116, 118, 126, 128, 148, 153, 154, 163, 172, 175, 181, 183, 185, 192, 196, 216, 217, 221, 221, 225, 230, 230, 232, 232, 232, 235, 240, 249, 268, 283, 299, 303, 309, 312, 349, 359], "L": [122, 122, 127, 127, 155, 155, 157, 157, 169, 169, 185, 185, 186, 186, 201, 201, 218, 218, 222, 222, 227, 227, 233, 233, 234, 234, 248, 248, 277, 277, 303, 303, 304, 304, 356, 356]}, "dispersion_cm-1": {"(ζ, 0, 0)": {"ζ = 0": [0, 0, 0, 104, 104, 130, 130, 158, 165, 165, 192, 195, 202, 203, 203, 205, 206, 206, 206, 224, 228, 228, 239, 239, 255, 255, 259, 259, 269, 301, 301, 303, 311, 311, 360, 365], "ζ = 1/4*": [64, 74, 114, 117, 121, 146, 158, 159, 168, 178, 178, 193, 195, 195, 198, 203, 207, 208, 209, 225, 226, 229, 236, 236, 249, 251, 251, 255, 273, 292, 302, 302, 310, 312, 357, 360], "ζ = 1/2": [116, 118, 126, 128, 148, 153, 154, 163, 172, 175, 181, 183, 185, 192, 196, 216, 217, 221, 221, 225, 230, 230, 232, 232, 232, 235, 240, 249, 268, 283, 299, 303, 309, 312, 349, 359]}, "(ζ, ζ, 0)": {"ζ = 0": [0, 0, 0, 104, 104, 130, 130, 158, 165, 165, 192, 195, 202, 203, 203, 205, 206, 206, 206, 224, 228, 228, 239, 239, 255, 255, 259, 259, 269, 301, 301, 303, 311, 311, 360, 365], "ζ = 1/3": [119, 119, 135, 136, 148, 148, 160, 167, 167, 186, 186, 187, 190, 196, 203, 203, 205, 210, 210, 225, 225, 227, 227, 237, 240, 243, 243, 260, 271, 271, 300, 300, 311, 311, 347, 360], "ζ = 1/2": [116, 118, 126, 128, 148, 153, 154, 163, 172, 175, 181, 183, 185, 192, 196, 216, 217, 221, 221, 225, 230, 230, 232, 232, 232, 235, 240, 249, 268, 283, 299, 303, 309, 312, 349, 359]}, "(0, 0, ζ)": {"ζ = 0": [0, 0, 0, 104, 104, 130, 130, 158, 165, 165, 192, 195, 202, 203, 203, 205, 206, 206, 206, 224, 228, 228, 239, 239, 255, 255, 259, 259, 269, 301, 301, 303, 311, 311, 360, 365], "ζ = 1/4*": [33, 33, 62, 90, 90, 139, 139, 153, 161, 161, 183, 185, 203, 203, 205, 205, 205, 206, 210, 218, 230, 230, 238, 238, 257, 257, 259, 259, 278, 299, 301, 301, 308, 308, 362, 365], "ζ = 1/2": [64, 64, 64, 64, 119, 119, 151, 151, 151, 151, 177, 177, 203, 203, 203, 203, 205, 205, 215, 215, 234, 234, 234, 234, 259, 259, 259, 259, 290, 290, 303, 303, 303, 303, 364, 364]}}, "density_of_states": {"bin_width_cm-1": 20, "percent_of_modes": [0, 0, 0, 1, 2, 4, 5, 7, 9, 13, 12, 16, 9, 3, 3, 11, 0, 5, 1]}, "mean_frequency_cm-1": 217, "mean_frequency_by_element_cm-1": {"Zr": 167, "Fe": 222, "Si": 297}, "debye_temperature_of_the_mean_frequency_K": 415, "widest_gap_cm-1": 35, "branch_groups": [{"branches": 28, "range_cm-1": [0, 260], "kinetic_energy_percent": {"Fe": 55, "Zr": 42}}, {"branches": 6, "range_cm-1": [268, 312], "kinetic_energy_percent": {"Si": 58, "Fe": 36}}, {"branches": 2, "range_cm-1": [347, 365], "kinetic_energy_percent": {"Si": 75, "Fe": 25}}], "zero_point_energy_meV_per_atom": 40.3, "vibrational_free_energy_meV_per_atom": {"50 K": 40, "100 K": 38, "200 K": 26, "298 K": 3, "600 K": -108, "1000 K": -314}, "vibrational_entropy_J_per_K_mol_atoms": {"50 K": 1.1, "100 K": 6.2, "200 K": 17.8, "298 K": 26.4, "600 K": 42.9, "1000 K": 55.5}, "isochoric_heat_capacity_J_per_K_mol_atoms": {"50 K": 3.4, "100 K": 12.2, "200 K": 20.3, "298 K": 22.6, "600 K": 24.3, "1000 K": 24.7}, "isochoric_specific_heat_at_298_K_J_per_g_K": 0.359, "mean_on_site_force_constant_N_per_m": {"Zr": 162, "Fe": 171, "Si": 152}, "rms_displacement_along_one_axis_at_298_K_Å": {"Zr": 0.064, "Fe": 0.061, "Si": 0.067}, "rms_displacement_along_one_axis_at_0_K_Å": {"Zr": 0.035, "Fe": 0.038, "Si": 0.047}, "rms_displacement_by_axis_at_298_K_Å": {"Zr": {"c": 0.064, "perpendicular to c": 0.064}, "Fe": {"c": 0.061, "perpendicular to c": 0.061}, "Si": {"c": 0.065, "perpendicular to c": 0.068}}}, "structure": {"cell": {"a": 4.982, "c": 8.166}, "sites": [["Zr", "4f", "1/3", "2/3", 0.0631], ["Fe", "6h", 0.8307, 0.6614, 0.25], ["Si", "2a", 0, 0, 0]], "relaxed_in": "r²SCAN", "starting_structure": "a calculated one from the Materials Project"}, "ground_state": {"method": "r²SCAN", "program": "dft", "energy_above_hull_meV_per_atom": 0, "magnetic_order": "ferrimagnetic"}, "notes_on_the_results": {"notes": ["The zone's boundary is listed only where a wave doubles the cell. The softest mode there has 57% of its kinetic energy on Zr and 36% on Fe, and moves the atoms mostly perpendicular to c. Zr moves furthest."]}, "run_times": {"this_property": ["r²SCAN single point, 27 runs (spin-polarised): from 21 s (12 atoms, 648 k-points) to 10 min (36 atoms, 6×6×6 k-mesh) on 16 vCPUs, summing to 2.3 h.", "r²SCAN single point, 13 runs (72 atoms, 108 k-points, spin-polarised): 8.9 to 26 min each on 32 vCPUs (Intel Xeon), summing to 2.8 h.", "phonopy, phonon spectrum and thermal properties from given force constants (12 atoms): 2 s on 4 vCPUs (AMD EPYC).", "phonopy, phonon density of states from given force constants (12 atoms): 1 s on 4 vCPUs (AMD EPYC).", "phonopy, phonon dispersion from given force constants (12 atoms): 1 s on 4 vCPUs (AMD EPYC).", "Together these used 126 vCPU-hours."]}}